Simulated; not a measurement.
{"formula": "CaHf(PO4)2", "space_group": "C2/m", "property": "electronic permittivity and Born charges", "method": {"name": "HSE06 perturbation theory, with the ions held, on the structure from r²SCAN", "program": "dft", "known_error": "In our tests of HSE06 on 19 crystals without moments, the electronic permittivity was typically 2% from the measured one, and at worst 35% too low."}, "notes": ["The indices and the reflectance, at normal incidence, hold well below the gap and above the vibrations, and the polarisability is by Clausius and Mossotti's relation. A single permittivity is a mean over directions, and the single index and the reflectance follow from the mean electronic permittivity. The principal indices are listed lowest first, and the birefringence is their spread.", "Tensors have x along a and y in the plane of a and b, and a Born tensor is that of the atom at its site's listed position, with a row for each direction of the field. An element's sites are numbered in the structure's order.", "The structure's stability wasn't tested in HSE06.", "The values leave out spin–orbit coupling.", "The remaining notes are on the crystal's structure and ground state.", "The gap in r²SCAN is typically 20 to 30% too narrow, by our tests."], "caution": "The crystal's structure or ground state is in some doubt; see the notes after the results.", "values": {"electronic_permittivity": 2.79, "refractive_index": 1.67, "principal_refractive_indices": [1.659, 1.666, 1.683], "birefringence": 0.024, "reflectance_below_the_gap": 0.063, "electronic_polarisability_Å3_per_formula_unit": 14.0, "electronic_permittivity_tensor": [[2.83, 0, -0.01], [0, 2.78, 0], [-0.01, 0, 2.75]], "born_charges_e": [{"site": "Ca", "mean": 2.52, "tensor": [[2.53, 0, -0.12], [0, 2.19, 0], [0.3, 0, 2.85]]}, {"site": "Hf", "mean": 5.1, "tensor": [[5.55, 0, 0.7], [0, 5.11, 0], [-0.78, 0, 4.63]]}, {"site": "P", "mean": 3.84, "tensor": [[3.87, 0, -0.44], [0, 4.17, 0], [0.32, 0, 3.48]]}, {"site": "O1", "mean": -1.98, "tensor": [[-3.11, 0, 1.07], [0, -1.16, 0], [0.95, 0, -1.66]]}, {"site": "O2", "mean": -1.64, "tensor": [[-1.73, 0, -0.33], [0, -1.22, 0], [-0.62, 0, -1.97]]}, {"site": "O3", "mean": -2.01, "tensor": [[-1.54, -0.88, -0.29], [-0.82, -2.71, -0.7], [-0.21, -0.47, -1.79]]}]}, "structure": {"cell": {"a": 8.19, "b": 5.335, "c": 7.172, "beta": 89.69}, "sites": [["Ca", "2a", 0, 0, 0], ["Hf", "2c", 0, 0, 0.5], ["P", "4i", 0.3575, 0, 0.2641], ["O", "4i", 0.2396, 0, 0.4313], ["O", "4i", 0.2763, 0, 0.0777], ["O", "8j", 0.033, 0.2621, 0.7147]], "relaxed_in": "r²SCAN", "starting_structure": "a calculated one, made by putting other elements into a structure from the Materials Project or the Crystallography Open Database and relaxing it with the learned potential PET-OMat"}, "ground_state": {"method": "r²SCAN", "program": "dft", "energy_above_hull_meV_per_atom": 35, "magnetic_order": "none"}, "notes_on_the_results": {"notes": ["The remaining notes are on the crystal's structure and ground state.", "The crystal lies 35 meV per atom above another structure of this formula, one built by analogy with a form of CaZrP₂O₈, in space group Pnma."]}, "run_times": {"this_property": ["HSE06 single point (12 atoms, 18 k-points): 9 s on 16 vCPUs (AMD EPYC).", "HSE06 DFPT permittivity and Born charges with their ground state (12 atoms, 18 k-points, further k-points of its own for the field's response): 36 s on 16 vCPUs (AMD EPYC).", "Together these used 12 vCPU-minutes."]}}